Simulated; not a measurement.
{"formula": "ScCu9Ga2", "space_group": "R-3m", "property": "optical response and colour of a metal", "method": {"name": "r²SCAN", "program": "dft", "known_error": "In our tests on 21 metals, its reflectance near 633 nm missed the measured one by 4 percentage points in the median, but by 19 to 28 in copper, TiN and AuAl₂, and in an earlier test by 38 in VN."}, "notes": ["The spectrum is that of independent particles, without local fields or spin–orbit coupling. The free electrons' damping isn't calculated, but taken as 0.1 eV. The transitions between bands are smeared by 0.1 eV, and their lifetimes, which would smooth peaks and dips, are left out.", "A reflectance is a flat surface's at normal incidence, and the colour is that of its mirror reflection in daylight. They and ε are means over polarisations. The film is free-standing and has that mean ε, and the sunlight is AM1.5G. The sphere is far smaller than the wavelength, and a value for a range is a mean over photon energy.", "r²SCAN puts the filled d bands of Cu too high, so any transitions from them begin too low, in a true metal by some tenths of an eV.", "The lowest plasmon is taken as the first energy at which ε₁ rises through zero with an ε₂ under 2, or under 5 if that zero is sharp. The strongest peak of energy loss can lie far higher. Over 8 eV ε₁ often grazes zero, so the plasmon can be many eV wide, and another zero could have counted. Its energy hasn't been tested against measurement."], "values": {"unscreened_plasma_energy_of_free_electrons_eV": 5.09, "least_unscreened_plasma_energy_over_polarisations_eV": 4.87, "polarisation_of_plasmon_and_onset": "along c", "lowest_plasmon_eV": 13.46, "interband_onset_eV": null, "reflectance_percent": {"450 nm": 63, "550 nm": 66, "633 nm": 69, "650 nm": 69}, "permittivity_at_633_nm": {"ε1": -13, "ε2": 19}, "interband_ε2": {"0.5 eV": 140, "0.75 eV": 68, "1 eV": 49, "1.25 eV": 30, "1.5 eV": 24, "2 eV": 18, "3 eV": 10, "5 eV": 6.3}, "plasmonic_quality_−ε1/ε2_at_633_nm": 0.7, "colour_CIELAB": {"L*": 85, "a*": 2, "b*": 3, "C*": 4}, "sunlight_absorbed_by_an_opaque_piece_percent": 27, "daylight_through_a_10_nm_film_percent": 25, "width_of_hyperbolic_range_eV": 0.0, "absorption_of_a_small_sphere_in_water_um2_per_um3": {"400 to 700 nm": 16, "700 to 1350 nm": 3.3}, "mean_interband_ε2_from_800_to_2500_nm": 54}, "structure": {"cell": {"a": 4.859, "c": 23.4}, "sites": [["Sc", "3a", 0, 0, 0], ["Cu", "3b", 0, 0, 0.5], ["Cu", "6c", 0, 0, 0.334], ["Cu", "18h", 0.1641, 0.8359, 0.2475], ["Ga", "6c", 0, 0, 0.1409]], "relaxed_in": "r²SCAN", "starting_structure": "a calculated one from the Alexandria database"}, "ground_state": {"method": "r²SCAN", "program": "dft", "energy_above_hull_meV_per_atom": 108, "magnetic_order": "none"}, "notes_on_the_results": {"notes": ["The free electrons' plasma energy is 5.09 eV (4.9 across c and 5.5 along c). The plasmon is given for light polarised along c, where the crystal conducts best. With the transitions between bands, the lowest plasmon lies at 13.46 eV, where that polarisation's ε₁ rises through zero and ε₂, with the free electrons' part, is 1.1.", "For light polarised along c, the ε₂ of the transitions between bands is already over 1 at 0.3 eV, the lowest energy that is looked at, so no onset is given. A clear window, in which it stays under 1 just above the plasmon, is looked for only where the plasmon lies under 5 eV.", "At 633 nm, depending on the polarisation, it reflects 67% across c and 72% along c, a contrast of 4 points by the unrounded values.", "The absorption of a small sphere of it in water has no strong, clear peak between 0.5 and 5 eV, but rises to 84 μm² per μm³ by 5 eV. The sphere's plasmon needs ε₁ near −3.5 and a small ε₂."]}, "run_times": {"this_property": ["r²SCAN single point with independent-particle optics (12 atoms, 392 k-points, 163 bands, k·p interpolation between the k-points): 2.6 min on 4 vCPUs (Intel Xeon)."]}}